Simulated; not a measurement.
{"formula": "Ba3AgNb2O9", "space_group": "C2/m", "property": "Bader charges", "method": {"name": "r²SCAN, with Bader's analysis of the density", "program": "our DFT code", "known_error": "In our tests on over 100 crystals, our DFT code's and VASP's mean charges of an element differed by 0.01 e in the median, and by about 0.3 e at most, in perchlorates, where our DFT code's match a calculation with all the electrons."}, "notes": ["Sites are numbered by element in the order of the structure's list, and are given only where an element's atoms differ by 0.05 e or more.", "A Bader charge is not an oxidation state: in a salt it's usually smaller, and in an alloy it also counts how the atoms share the space.", "Our own script averages the atoms' charges, and gives any maximum of the density on a bond between two like atoms of a non-metal or metalloid to those atoms.", "The remaining notes are on the crystal's structure and ground state.", "r²SCAN can choose the wrong magnetic order, or give one to a crystal that really has none."], "caution": "The crystal's structure or ground state is in some doubt; see the notes after the results.", "structure": {"cell": {"a": 10.348, "b": 5.785, "c": 7.293, "beta": 93.5}, "sites": [["Ag", "2a", 0, 0, 0], ["Ba", "2c", 0, 0, 0.5], ["Ba", "4i", 0.3318, 0, 0.1657], ["Nb", "4i", 0.3383, 0, 0.6694], ["O", "2d", 0, 0.5, 0.5], ["O", "4f", 0.25, 0.25, 0.5], ["O", "4i", 0.1952, 0, 0.8164], ["O", "8j", 0.0743, 0.2591, 0.1888]], "relaxed_in": "r²SCAN", "starting_structure": "a calculated one from the Alexandria database"}, "values": {"mean_charges_e": {"Ag": 1.05, "Ba": 1.61, "Nb": 2.8, "O": -1.28}, "charges_of_unlike_sites_e": {"O1": -1.38, "O2": -1.34, "O3": -1.26, "O4": -1.22}, "mean_basin_volumes_Å3": {"Ag": 14.0, "Ba": 22.4, "Nb": 8.9, "O": 13.2}}, "ground_state": {"method": "r²SCAN", "program": "our DFT code", "energy_above_hull_meV_per_atom": 24, "magnetic_order": "antiferromagnetic"}, "notes_on_the_results": {"notes": ["The remaining notes are on the crystal's structure and ground state.", "The crystal's relaxation began in space group P-3m1 with 15 atoms in the primitive cell, and didn't keep that symmetry.", "Without a U, the gap in r²SCAN of a compound with moments on an open d shell can be several times too narrow."]}, "run_times": {"this_property": ["Our DFT code, r²SCAN single point with Bader charges (30 atoms, 96 k-points, spin-polarised): 96 s on 16 vCPUs (AMD EPYC)."]}}